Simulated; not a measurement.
{"formula": "LaFe2Ga2C", "space_group": "P4/mmm", "property": "plasma frequency and Fermi velocity", "method": {"name": "r²SCAN", "program": "The DFT code and BoltzTraP2 26.3.1", "known_error": "In our tests on 28 metals, its plasma frequencies missed the measured ones by 13% in the median and were mostly too high, most of all in the magnets Fe and FeSn, at 1.7 and 2.6 times the measured."}, "notes": ["BoltzTraP2 interpolated the bands from 288 irreducible k-points. The sums over the Fermi surface are at 300 K, without spin–orbit coupling. The plasma frequency is Drude's, unscreened. All electrons are taken to have one mean free path λ, which isn't calculated. Correlations that make electrons heavier are left out.", "These are the figures of the magnetic order that is given, and can change much with that order.", "The remaining notes are on the crystal's structure and ground state.", "r²SCAN puts the magnetic metals Cr, Fe and Co too low in energy beside many of their compounds, so one that has been made can seem unstable, most of all where that element is among its competing phases.", "r²SCAN can give a metal moments that are too large, or that the real one lacks, and can choose the wrong order."], "structure": {"cell": {"a": 4.028, "c": 5.648}, "sites": [["La", "1a", 0, 0, 0], ["Fe", "2e", 0, 0.5, 0.5], ["Ga", "2h", 0.5, 0.5, 0.2384], ["C", "1b", 0, 0, 0.5]], "relaxed_in": "r²SCAN", "starting_structure": "a calculated one from the Alexandria database"}, "values": {"plasma_frequency_eV": 2.56, "rms_fermi_velocity_1e5_m_per_s": 3.04, "resistivity_times_mean_free_path_1e-16_ohm_m2": 26.0, "lowest_plasma_frequency_eV": 1.95, "highest_plasma_frequency_eV": 2.82, "resistivity_times_mean_free_path_along_best_axis_1e-16_ohm_m2": 22.8, "resistivity_times_mean_free_path_along_worst_axis_1e-16_ohm_m2": 36.1}, "ground_state": {"method": "r²SCAN", "program": "dft", "energy_above_hull_meV_per_atom": 174, "magnetic_order": "antiferromagnetic"}, "notes_on_the_results": {"notes": ["The plasma frequency is 2.82 eV in the ab plane and 1.95 along c, with a root mean square of 2.56. On their own k-mesh, these sums have 0.42 states per eV and atom at the Fermi level.", "The resistivity times λ is 22.8 × 10⁻¹⁶ Ω m² in the ab plane and 36.1 along c, with a harmonic mean of 26.0."]}, "run_times": {"this_property": ["r²SCAN single point with band energies, 5 runs (12 atoms, 432 k-points, spin-polarised): from 14 s (bands at 50 k-points) to 71 s (bands at 320 k-points) on 16 vCPUs, summing to 2.9 min.", "BoltzTraP2, band interpolation and Boltzmann transport, 3 runs (12 atoms, 12 bands): from 4 s (115 irreducible k-points) to 5 s (50 irreducible k-points) on 4 vCPUs (Intel Xeon), summing to 13 s.", "Together these used 48 vCPU-minutes."]}}